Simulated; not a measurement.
{"formula": "BaLa2PtO5", "space_group": "P4/mbm", "property": "point defect", "of": {"defect": "interstitial H"}, "method": {"name": "HSE06 supercell at one k-point, with the atoms held where r²SCAN left them after a search in PBEsol, and corrected for its size", "program": "VASP 6.6.1, with our DFT code for the band gap and the permittivities, and pydefect 0.10.1 for the correction", "known_error": "Hydrogen's levels were 0.09 eV from measured ones on average in eight semiconductors, though in wide gaps it came out deep where a shallow state is also seen."}, "notes": ["Charges from +1 to −1 were calculated, in a supercell of 72 atoms whose images lie 11.4 Å apart. There, at one mean-value k-point, away from Γ, VASP relaxed 13 defect structures with PBEsol, and then, with r²SCAN, the best at each charge that the defect held. A relaxation stops, often at its first step in the second functional, once it is predicted to gain under 4 meV more in the first or 8 meV in the second, and that gain is counted. One that runs out of steps may have up to 50 meV left. The size correction (after Kumagai and Oba) uses a static permittivity of 27 to 31 by axis.", "Only its likeliest places were calculated, so a lower one may have been missed. Only the nearest neighbours are listed, so longer bonds may be left out.", "In such a compound of Pt, HSE06's gap may be too wide as well as too narrow, and the levels' depths err with it.", "The remaining notes are on the crystal's structure and ground state.", "In our tests on compounds of Rh, Ir, Pd, Pt or Au with oxygen or a halogen, the gap in r²SCAN was typically 30 to 50% narrower than HSE06's, which may itself be too wide.", "With spin–orbit coupling a gap in r²SCAN is usually too narrow, so it needn't be nearer the real one than the gap without."], "caution": "Some of these results are doubtful; see the notes after them.", "values": {"host_band_gap_eV": 3.67, "stable_charges": [1, -1], "transition_levels": [{"charges": "+1/-1", "above_valence_band_eV": 2.58, "below_conduction_band_eV": 1.09}]}, "structure": {"cell": {"a": 6.908, "c": 5.945}, "sites": [["Ba", "2a", 0, 0, 0], ["La", "4h", 0.1753, 0.6753, 0.5], ["Pt", "2d", 0, 0.5, 0], ["O", "2b", 0, 0, 0.5], ["O", "8k", 0.3586, 0.8586, 0.2464]], "relaxed_in": "r²SCAN", "starting_structure": "a measured one from the Crystallography Open Database"}, "ground_state": {"method": "r²SCAN", "program": "our DFT code", "energy_above_hull_meV_per_atom": 0, "magnetic_order": "none"}, "notes_on_the_results": {"notes": ["VASP then ran HSE06 on three of the defect's structures and on the perfect cell, with the atoms held. Those are the states that were stable in r²SCAN or might become so, and the hybrid hasn't tested any other charge. The valence-band top is the perfect cell's highest level, moved by r²SCAN's step from its k-point to the true top, and the gap of 3.7 eV is HSE06's by our DFT code. These values leave out spin–orbit coupling, which narrows the ground state's gap by 0.14 eV.", "As the Fermi level rises through the gap, the defect's charge goes from +1 to −1. (+1/−1) lies 2.58 eV above the valence-band top and 1.09 eV below the conduction-band bottom. It takes more than one electron at once (negative U), and there the charge 0 lies 0.55 eV higher.", "Counting from the valence-band top, the study from r²SCAN's energies, in the same gap, has (+1/−1) at 2.49 eV.", "At a charge of +1, it has 1 O at 0.98 Å. At a charge of −1, it has 1 Pt at 1.94 Å, 1 O at 2.37 Å, 1 La at 2.41 Å and 2 Ba at 2.57 Å.", "Much of the conduction-band bottom lies on La, whose 4f levels r²SCAN misplaces, so the defect's levels are less sure than usual."]}, "run_times": {"this_property": ["Our DFT code, r²SCAN single point (18 atoms, 36 k-points): 10 s on 4 vCPUs (AMD EPYC).", "Our DFT code, HSE06 single point with band energies (18 atoms, 36 k-points, bands at 4 k-points): 2.1 min on 16 vCPUs (AMD EPYC).", "Our DFT code, r²SCAN single point with band energies (18 atoms, 5×5×5 k-mesh, bands at 4 k-points): 15 s on 4 vCPUs (AMD EPYC).", "Our DFT code, r²SCAN DFPT Γ-point phonons, permittivity and Born charges with their ground state (18 atoms, 36 k-points, further k-points of its own for the field's response): 43 s on 16 vCPUs (AMD EPYC).", "pydefect, finite-size charge corrections, 15 runs: 2 to 3 s each on 4 vCPUs (AMD EPYC), summing to 31 s.", "Its runs, timed or not, include those on the perfect crystal, and the semilocal search for the defect's structures."]}}